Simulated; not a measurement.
{"formula": "Sr6CaMg5", "space_group": "Cmmm", "property": "relaxed structure and formation energy", "method": {"name": "r²SCAN", "program": "dft", "known_error": "On alloys and other crystals with few anions or none in our tests, it missed measured formation enthalpies by 0.05 eV per atom and volumes by 1.5% on average. Its competing phases and elements may have used any of our builds. Put on one zero, their energies agreed within 0.13 meV per atom in nine of ten, but about one magnetic run in fifty ended in another state."}, "notes": ["A learned potential took the relaxation's first steps, and DFT finished it. No distortion of lower symmetry was looked for, except any that an order of spins or orbitals brings, so the crystal may be unstable against one.", "The hull is built from a list of measured and predicted phases of these elements, in the same method. Most of those were relaxed by a learned potential and then loosely by DFT, which in a few left the potential's cell as it was.", "The states at the Fermi level are averaged over about 0.1 eV.", "A label such as Sr1 counts that element's sites, in the structure's order.", "The formation energy is relative to fcc Sr (ferromagnetic in r²SCAN, unlike the real metal; the moments lower that metal by about 8 meV per Sr atom), fcc Ca and hcp Mg.", "Our list of phases has no other structure of this formula, so none was compared."], "values": {"formation_energy_eV_per_atom": -0.017, "energy_above_hull_meV_per_atom": 57, "cohesive_energy_eV_per_atom": 1.8, "band_gap_eV": 0.0, "states_at_fermi_level_per_eV_per_atom": 1.03, "unenhanced_sommerfeld_coefficient_mJ_per_K2_per_mol_of_atoms": 2.42, "density_g_per_cm3": 2.45, "volume_Å3_per_atom": 38.87, "magnetic_order": "none", "dimensions_of_bonding": 3, "is_polar": false, "nearest_neighbours_Å": {"Sr–Mg": 3.58, "Sr–Ca": 3.79}, "neighbours": {"Sr1": "6 Mg (2 at 3.60, 2 at 3.61 and 2 at 3.65 Å), 2 Ca at 3.79 Å and 5 Sr (1 at 4.01 and 4 at 4.33 Å)", "Sr2": "7 Mg at 3.58 to 3.78 Å, 1 Ca at 3.82 Å and 6 Sr at 4.09 to 4.43 Å", "Ca": "8 Sr (4 at 3.79 and 4 at 3.82 Å)", "Mg1": "8 Sr (4 at 3.61 and 4 at 3.75 Å)", "Mg2": "8 Sr (2 at 3.65, 4 at 3.74 and 2 at 3.78 Å)", "Mg3": "8 Sr (2 at 3.58, 2 at 3.60 and 4 at 3.67 Å) [cube]"}, "lowest_mixture_of_other_formulas": [{"formula": "SrMg2", "space_group": "P6_3/mmc", "share_of_atoms": 0.375, "formation_energy_eV_per_atom": -0.111, "structure_is_from": "the Materials Project"}, {"formula": "Sr", "share_of_atoms": 0.375}, {"formula": "CaMg2", "space_group": "P6_3/mmc", "share_of_atoms": 0.25, "formation_energy_eV_per_atom": -0.131, "structure_is_from": "the Materials Project"}], "energy_above_that_mixture_meV_per_atom": 57}, "structure": {"cell": {"a": 6.004, "b": 18, "c": 8.631}, "sites": [["Sr", "4k", 0, 0, 0.2675], ["Sr", "8n", 0, 0.3271, 0.2566], ["Ca", "2b", 0.5, 0, 0], ["Mg", "2c", 0.5, 0, 0.5], ["Mg", "4i", 0, 0.1568, 0], ["Mg", "4j", 0, 0.1657, 0.5]], "relaxed_in": "r²SCAN", "before_relaxation": {"source": "a calculated one from the Alexandria database", "space_group": "Cmmm", "cell": {"a": 5.964, "b": 17.892, "c": 8.654}, "sites": [["Sr", "4k", 0, 0, 0.2682], ["Sr", "8n", 0, 0.3276, 0.2565], ["Ca", "2b", 0.5, 0, 0], ["Mg", "2c", 0.5, 0, 0.5], ["Mg", "4i", 0, 0.1561, 0], ["Mg", "4j", 0, 0.1662, 0.5]]}}, "notes_on_the_results": {"notes": ["No moments survive from a start with parallel spins. The first, coarse run had moments, which died in the relaxation."]}, "run_times": {"relaxation_and_ground_state": ["The learned potential PET-MAD, first guess at the structure, which DFT may not use (12 atoms): 28 s on 4 vCPUs (AMD EPYC).", "r²SCAN single point, 3 runs (12 atoms): from 12 s (72 k-points, light settings) to 43 s (24 k-points, spin-polarised) on 4 vCPUs (AMD EPYC), summing to 78 s.", "r²SCAN relaxation, 3 runs (12 atoms): from 19 s (192 k-points, 5 steps) to 93 s (72 k-points, spin-polarised, 9 steps) on 16 vCPUs (AMD EPYC), summing to 3.4 min.", "r²SCAN single point with band energies (12 atoms, 120 k-points, bands at 102 k-points): 16 s on 16 vCPUs (AMD EPYC).", "Together these used 65 vCPU-minutes."]}}